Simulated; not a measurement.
{"material": "amorphous InGaZnO₄", "defect": "F in place of O", "method": "These results are calculated by density functional theory, in the hybrid HSE06 unless a key names another functional. The film is modelled by 6 periodic cells, with no surface, which were chosen from 8 for a low energy and a wide gap. First the learned potential PET-MAD-S 1.6 quenched them from the melt at about 60 K/ps, with springs to keep hot anions from pairing. r²SCAN then aged each by keeping whichever of over 100 local disturbances lowered it, and r²SCAN+rVV10 relaxed it to zero stress. Plain r²SCAN then relaxed its atoms once more. Each site is a random O atom of a cell. The film only relaxes about the defect, and isn't melted or annealed with it, so an impurity that was there during growth may be bonded otherwise. Our plane-wave PAW DFT code relaxed each charge at fixed volume and spin, first in r²SCAN (500 eV) from distorted starts and from the neighbouring charges' structures, and then in HSE06 (450 eV) from the best of those, at the k-point (¼, ¼, ¼), with Γ too for the band edges. Spin–orbit coupling and zero-point motion are left out. Charged cells have Kumagai and Oba's correction, and vertical levels that of Gake et al., both in our own code, with the film's dielectric constants from perturbation theory in r²SCAN, at Γ in one to three of its cells.", "known_error": "In our tests, mostly on vacancies, H and main-group guests in oxides and nitrides, a site's thermodynamic level in HSE06 moved by 0.05 eV in VASP at the same structures (root mean square), by 0.2 in a cell four times as large, and by 0.2 with 60% more starts, which moved a mean of six sites by 0.1. Most hardly moved, and a few by 1 eV or more. Those starts moved HSE06's vertical levels by 0.4 eV, and formation energies in both HSE06 and r²SCAN by 0.2, apart from two sites in Si₃N₄. Where we compared them, HSE06's gaps of such cells lay from about 1.5 eV under measured ones (SiO₂ and AlN) to about 1 over (Nb₂O₅), so whether a level near an edge is in a real film's gap isn't settled.", "check_against_measurements": "In HSE06, eleven vertical levels in amorphous oxides were 0.9 eV from measured absorption, photoemission and detrapping energies (root mean square), which misses our bar of 0.6, though an absorption also has the attraction that these leave out. The error in a change was 1.2 eV, against 2.1 for predicting none. HSE06's thermodynamic levels in two silicate glasses failed against redox potentials in melts: under 80% of pairs were in order, and changes were worse than predicting none. A melt compensates each charge and these cells don't, and the errors follow the defect's charge, by about 1 eV for each unit.", "definitions": "A level is the Fermi level at which two relaxed charges are equal in energy, whatever barrier lies between them. A vertical level keeps the atoms of its first charge, and has no attraction between electron and hole. Each method's edges are its own highest filled and lowest empty levels of the same cell with nothing added. They can be tail states, and they and the film's own traps can lie on the miscoordinated atoms that a fast quench leaves. U is the level at which a charge gains an electron less that at which it loses one. It is given only at sites where every carrier is on or beside the defect, so its mean needn't be the difference of the mean levels. A carrier counts as spread if under about half of it lies in a sphere of 15 atoms' volume. So small a cell can't hold a shallow, hydrogen-like state. A state with no unpaired electron is spin-restricted. Each method has its own state of each charge, which is the lowest that it found, except that one with a spread carrier has to be 0.7 eV lower to count, and one with a carrier trapped elsewhere 0.5 eV. Charges that weren't tried can be lower, as the film itself can trap further carriers. A bond is any contact within 0.45 Å of the covalent radii's sum that no third atom bridges at over 80°. Formation energies have the Fermi level at the method's own valence edge, and exchange atoms with F₂ molecules and O₂ molecules. They leave out what the glass itself gained, where undoing the defect shows a gain. An atom's spin or share is that in its Voronoi cell.", "charges_tried": ["+1", "0", "−1"], "site": "2 of 6", "place_angstrom": [5.78, 6.3, 1.88], "bonds_of_the_O_that_was_there_in_r2scan": "Zn at 1.93, Zn at 2.01, In at 2.19, In at 2.23 Å", "the_host_cells_atoms_by_number_of_bonds_in_r2scan": {"Ga": {"4": 6, "5": 8, "6": 1}, "In": {"5": 10, "6": 5}, "O": {"3": 24, "4": 36}, "Zn": {"4": 9, "5": 6}}, "structure_before_relaxing_made_from_the_r2scan_host": {"lattice_angstrom": [[10.762, 0.066, 0.097], [0.063, 10.805, 0.177], [0.095, 0.18, 10.939]], "positions_angstrom": {"Ga1": [2.59, 1.94, 9.95], "Ga2": [9.46, 5.18, 1.3], "Ga3": [8.39, 5.13, 3.94], "Ga4": [1.26, 4.55, 8.1], "Ga5": [6.29, 9.72, 11.12], "Ga6": [4.01, 0.73, 1.12], "Ga7": [6.74, 2.55, 2.58], "Ga8": [10.68, 6.8, 5.81], "Ga9": [8.2, 8.57, 4.91], "Ga10": [0.87, 7.82, 10.65], "Ga11": [3.27, 10.95, 4.59], "Ga12": [10.82, 9.31, 8.26], "Ga13": [5.03, 8.96, 6.16], "Ga14": [10.84, 10.17, 5.41], "Ga15": [7.65, 3.0, 7.92], "In16": [9.28, 6.02, 9.02], "In17": [0.11, 2.49, 3.29], "In18": [4.53, 4.32, 8.61], "In19": [1.58, 4.73, 0.12], "In20": [3.79, 6.86, 1.08], "In21": [5.02, 1.25, 7.4], "In22": [2.47, 7.81, 7.76], "In23": [6.45, 4.66, 0.59], "In24": [7.12, 6.26, 6.6], "In25": [5.58, 7.35, 9.18], "In26": [9.94, 1.98, 0.24], "In27": [10.5, 1.49, 8.12], "In28": [7.66, 9.73, 8.04], "In29": [9.11, 10.71, 2.88], "In30": [1.54, -0.77, 1.87], "O31": [0.79, 1.58, 9.8], "O32": [6.65, 2.2, 6.33], "O33": [8.01, 4.81, 7.81], "O34": [10.56, 5.55, 7.14], "O35": [3.7, 5.92, 4.23], "O36": [1.93, 3.27, 3.97], "O37": [2.5, 5.78, 7.56], "O38": [8.74, 2.41, 9.47], "O39": [5.19, 3.3, 3.35], "O40": [0.21, 6.23, 1.0], "O41": [3.24, 0.99, 2.78], "O42": [0.17, 4.73, 9.59], "O43": [0.91, 6.65, 4.17], "O44": [9.47, 10.35, 9.03], "O45": [1.7, 10.01, 4.28], "O46": [2.45, 6.85, 10.43], "O47": [6.78, 5.02, 4.88], "O48": [5.98, 2.78, 8.81], "O49": [10.55, 3.63, 1.44], "O50": [3.52, 1.16, 5.84], "O51": [9.92, 0.97, 4.46], "O52": [4.34, 8.73, 8.19], "O53": [4.11, 3.74, 6.53], "O54": [4.89, 8.53, 10.82], "O55": [5.25, 6.01, 7.52], "O56": [10.02, 9.07, 4.0], "O57": [6.51, 7.97, 5.59], "O58": [0.98, 3.03, 7.03], "O59": [4.65, 9.75, 4.46], "O60": [8.87, 6.41, 2.65], "O61": [7.66, 8.47, 0.38], "O62": [3.41, 2.37, 0.53], "O63": [7.3, 1.08, 3.52], "O64": [8.87, 6.82, 5.34], "O65": [8.54, 0.46, 0.73], "O66": [9.07, 2.29, 6.86], "O67": [7.85, 4.05, 2.41], "O68": [2.81, 10.54, 0.41], "O69": [7.53, 7.61, 8.38], "O70": [5.66, 10.69, 1.51], "O71": [9.84, 4.11, 4.41], "O72": [6.04, 10.35, 6.89], "O73": [6.3, 2.59, 0.79], "O74": [10.92, 0.94, 1.97], "O75": [0.5, 8.24, 6.59], "O76": [1.64, 9.1, 9.21], "O77": [10.29, 7.79, 9.43], "O78": [2.63, 3.78, 9.35], "O79": [3.59, 0.92, 8.82], "O80": [8.37, 5.52, 10.86], "O81": [0.57, 10.71, 7.01], "O82": [2.87, 4.91, 1.76], "O83": [3.44, 7.96, 5.93], "O84": [5.09, 5.59, 10.27], "O85": [6.61, 10.75, 9.64], "O86": [8.71, 9.92, 6.14], "O87": [10.83, 8.96, 1.07], "O88": [7.55, 9.1, 3.23], "O89": [2.63, 8.15, 2.28], "Zn90": [9.31, 9.74, 10.92], "Zn91": [3.38, 3.04, 2.48], "Zn92": [2.5, 2.79, 5.85], "Zn93": [7.36, 7.53, 2.01], "Zn94": [2.01, 5.19, 3.55], "Zn95": [7.1, 1.61, 10.35], "Zn96": [2.75, 7.88, 4.16], "Zn97": [6.07, 10.35, 3.41], "Zn98": [5.56, 3.35, 5.28], "Zn99": [5.35, 5.39, 3.52], "Zn100": [10.04, 3.86, 6.28], "Zn101": [10.63, 7.55, 2.73], "Zn102": [8.13, 1.13, 5.47], "Zn103": [3.49, 9.87, 9.66], "Zn104": [3.84, 5.79, 6.11], "F105": [5.78, 6.3, 1.88]}}, "gap_in_hse06_ev": 2.61, "gap_in_r2scan_ev": 1.39, "levels": [{"charges": "+1/0", "above_valence_edge_in_hse06_ev": null, "below_conduction_edge_in_hse06_ev": null, "notes_on_hse06": ["Here there is no value, as a carrier is spread over the cell at charge 0."]}, {"charges": "0/−1", "above_valence_edge_in_hse06_ev": null, "below_conduction_edge_in_hse06_ev": null, "notes_on_hse06": ["Here there is no value, as a carrier is spread over the cell at charge 0."]}, {"charges": "+1/−1", "above_valence_edge_in_hse06_ev": 3.22, "below_conduction_edge_in_hse06_ev": -0.61, "above_valence_edge_in_r2scan_ev": 2.31, "notes_on_hse06": ["Here it lies above the conduction edge, so charge −1 is at best metastable."]}], "states_in_hse06": [{"charge": "+1", "unpaired_electrons": 0, "lowest_of_the_charges_tried_at_fermi_levels": "throughout the gap", "formation_energy_in_hse06_ev": -3.48, "formation_energy_in_r2scan_ev": -2.66, "correction_included_in_hse06_ev": 0.07, "bonds_of_the_added_F": "Zn at 1.97, Zn at 2.19, In at 2.42 Å", "other_minima": [{"uncorrected_energy_over_this_in_hse06_ev": 0.11, "unpaired_electrons": 0}, {"uncorrected_energy_over_this_in_hse06_ev": 0.17, "unpaired_electrons": 0}], "unpaired_electrons_tried_in_either_method": [0], "starts": {"HSE06": 3, "r²SCAN": 8}, "largest_force_ev_per_angstrom": 0.032, "relaxed_positions_of_atoms_that_moved_over_0.15_angstrom": {"Ga1": [2.5, 2.16, 9.88], "Ga2": [9.58, 5.31, 1.19], "Ga3": [8.28, 4.91, 3.76], "Ga5": [5.91, 9.5, 10.86], "Ga6": [4.13, 1.03, 1.08], "Ga7": [6.53, 2.42, 2.73], "Ga9": [8.18, 8.5, 4.75], "Ga11": [3.4, 11.08, 4.58], "Ga12": [11.0, 9.19, 8.15], "Ga13": [5.1, 8.87, 5.89], "Ga15": [7.57, 3.0, 8.2], "In20": [3.59, 6.96, 1.42], "In21": [5.16, 1.0, 7.68], "In22": [3.28, 7.56, 8.43], "In23": [6.81, 4.07, 0.33], "In25": [6.34, 7.05, 9.55], "In27": [10.74, 1.39, 8.0], "O32": [6.71, 1.98, 6.5], "O33": [7.77, 4.84, 7.97], "O35": [3.73, 6.22, 4.21], "O37": [2.33, 5.98, 7.51], "O38": [8.2, 2.83, 10.14], "O39": [5.09, 3.26, 3.57], "O41": [3.42, 1.11, 2.78], "O44": [9.58, 10.3, 8.87], "O45": [1.78, 10.15, 4.31], "O46": [2.58, 6.86, 10.53], "O47": [6.83, 4.86, 4.9], "O48": [5.81, 2.76, 8.82], "O50": [3.83, 1.34, 5.8], "O51": [9.94, 0.99, 4.61], "O52": [4.73, 8.59, 9.68], "O53": [4.14, 4.03, 6.49], "O54": [5.39, 8.25, 12.4], "O55": [5.15, 6.36, 7.76], "O56": [10.05, 9.15, 3.86], "O57": [6.45, 7.79, 5.32], "O59": [4.54, 9.66, 4.31], "O60": [8.75, 6.26, 2.56], "O61": [7.42, 8.3, -0.08], "O62": [2.99, 2.5, 0.6], "O65": [8.6, 0.32, 0.65], "O66": [9.09, 2.37, 7.34], "O67": [7.83, 3.68, 2.29], "O68": [2.92, 10.59, 0.6], "O69": [7.79, 7.55, 8.15], "O70": [5.64, 10.65, 1.17], "O71": [9.72, 4.02, 4.46], "O72": [5.76, 9.94, 7.17], "O73": [5.79, 2.32, 1.01], "O75": [0.14, 8.39, 6.36], "O76": [1.82, 8.95, 9.1], "O78": [2.69, 3.93, 9.27], "O79": [3.43, 1.02, 8.81], "O80": [8.39, 5.7, 10.82], "O81": [0.8, 10.67, 6.96], "O82": [2.86, 5.01, 1.88], "O83": [3.48, 8.12, 6.32], "O84": [5.47, 5.36, 10.3], "O86": [8.45, 9.9, 5.99], "O87": [10.88, 9.07, 0.88], "O88": [7.57, 8.99, 3.03], "O89": [2.23, 8.18, 2.45], "Zn90": [9.29, 9.63, 10.75], "Zn93": [7.29, 7.41, 1.75], "Zn94": [2.04, 5.25, 3.7], "Zn95": [7.04, 1.25, 10.74], "Zn96": [2.57, 8.11, 4.45], "Zn97": [5.71, 9.54, 2.82], "Zn98": [5.45, 3.0, 5.47], "Zn99": [5.29, 5.26, 3.76], "Zn101": [10.92, 7.65, 2.74], "Zn103": [3.15, 10.11, 9.77], "Zn104": [3.71, 5.97, 6.12], "F105": [6.03, 5.64, 1.98]}}, {"charge": "0", "unpaired_electrons": 1, "carriers": "some spread over the cell", "bonds_of_the_added_F": "Zn at 1.96, Zn at 2.22, In at 2.40 Å", "atoms_with_most_spin": [{"atom": "In26", "spin": 0.03, "from_the_added_atom_angstrom": 5.5, "bonds": "O at 2.07, O at 2.15, O at 2.16, O at 2.18, O at 2.22 Å"}], "other_minima": [{"uncorrected_energy_over_this_in_hse06_ev": 0.09, "unpaired_electrons": 1}, {"uncorrected_energy_over_this_in_hse06_ev": 0.19, "unpaired_electrons": 1}], "unpaired_electrons_tried_in_either_method": [1], "starts": {"HSE06": 4, "r²SCAN": 19}, "largest_force_ev_per_angstrom": 0.014, "relaxed_positions_of_atoms_that_moved_over_0.15_angstrom": {"Ga1": [2.5, 2.13, 9.91], "Ga2": [9.59, 5.33, 1.2], "Ga3": [8.28, 4.91, 3.76], "Ga5": [5.92, 9.51, 10.87], "Ga6": [4.14, 1.06, 1.08], "Ga7": [6.53, 2.41, 2.74], "Ga9": [8.19, 8.5, 4.76], "Ga11": [3.4, 11.09, 4.59], "Ga12": [11.01, 9.2, 8.16], "Ga13": [5.1, 8.87, 5.9], "Ga15": [7.57, 3.0, 8.2], "In20": [3.61, 6.96, 1.41], "In21": [5.16, 1.02, 7.67], "In22": [3.28, 7.55, 8.44], "In23": [6.82, 4.08, 0.34], "In25": [6.34, 7.05, 9.56], "In27": [10.75, 1.4, 8.01], "In30": [1.5, -0.6, 1.87], "O31": [0.7, 1.7, 9.81], "O32": [6.71, 2.0, 6.5], "O33": [7.78, 4.84, 7.96], "O35": [3.73, 6.24, 4.22], "O37": [2.33, 5.98, 7.51], "O38": [8.19, 2.84, 10.14], "O39": [5.08, 3.26, 3.57], "O40": [0.32, 6.34, 1.04], "O41": [3.38, 1.09, 2.77], "O44": [9.59, 10.31, 8.88], "O45": [1.79, 10.14, 4.32], "O46": [2.59, 6.85, 10.52], "O47": [6.81, 4.86, 4.9], "O48": [5.81, 2.76, 8.82], "O50": [3.83, 1.34, 5.8], "O51": [9.94, 1.0, 4.62], "O52": [4.73, 8.6, 9.7], "O53": [4.14, 4.03, 6.49], "O54": [5.4, 8.25, 12.41], "O55": [5.16, 6.36, 7.77], "O57": [6.45, 7.8, 5.32], "O59": [4.55, 9.67, 4.32], "O60": [8.74, 6.26, 2.57], "O61": [7.44, 8.31, -0.07], "O62": [3.0, 2.55, 0.61], "O65": [8.6, 0.33, 0.66], "O66": [9.09, 2.36, 7.34], "O67": [7.83, 3.67, 2.3], "O68": [2.91, 10.67, 0.55], "O69": [7.79, 7.55, 8.16], "O70": [5.63, 10.66, 1.19], "O71": [9.71, 4.03, 4.47], "O72": [5.77, 9.94, 7.18], "O73": [5.79, 2.32, 1.02], "O74": [10.81, 1.02, 2.05], "O75": [0.14, 8.4, 6.37], "O76": [1.83, 8.96, 9.11], "O78": [2.69, 3.92, 9.27], "O79": [3.41, 1.03, 8.77], "O80": [8.39, 5.71, 10.83], "O81": [0.81, 10.67, 6.97], "O82": [2.87, 5.02, 1.89], "O83": [3.48, 8.13, 6.33], "O84": [5.46, 5.36, 10.31], "O86": [8.45, 9.91, 6.0], "O87": [10.9, 9.08, 0.89], "O88": [7.58, 8.99, 3.04], "O89": [2.26, 8.21, 2.44], "Zn90": [9.3, 9.64, 10.76], "Zn91": [3.31, 3.11, 2.61], "Zn93": [7.31, 7.42, 1.75], "Zn94": [2.04, 5.26, 3.7], "Zn95": [7.04, 1.26, 10.75], "Zn96": [2.58, 8.12, 4.45], "Zn97": [5.72, 9.54, 2.84], "Zn98": [5.48, 3.04, 5.48], "Zn99": [5.27, 5.26, 3.75], "Zn101": [10.94, 7.69, 2.73], "Zn103": [3.2, 10.11, 9.75], "Zn104": [3.71, 5.97, 6.13], "F105": [6.02, 5.63, 1.98]}}, {"charge": "−1", "unpaired_electrons": 0, "carriers": "on or beside the defect", "formation_energy_in_hse06_ev": 2.96, "formation_energy_in_r2scan_ev": 1.95, "correction_included_in_hse06_ev": 0.08, "bonds_of_the_added_F": "Zn at 2.12, In at 2.20 Å", "shortest_new_or_shortened_unbridged_contacts_between_the_films_cations": ["In23–Zn99 at 2.65 Å"], "other_minima": [{"uncorrected_energy_over_this_in_hse06_ev": -0.09, "unpaired_electrons": 0, "carriers": "some spread over the cell"}], "unpaired_electrons_tried_in_either_method": [0, 2], "starts": {"HSE06": 3, "r²SCAN": 29}, "largest_force_ev_per_angstrom": 0.009, "relaxed_positions_of_atoms_that_moved_over_0.15_angstrom": {"Ga2": [9.55, 5.26, 1.12], "Ga3": [8.33, 4.64, 3.75], "Ga5": [6.29, 9.56, 11.15], "Ga6": [4.3, 0.96, 1.03], "Ga7": [6.67, 2.21, 2.6], "In20": [3.64, 7.03, 1.08], "In21": [4.97, 1.38, 7.26], "In23": [6.32, 4.56, 0.71], "In24": [7.19, 6.21, 6.45], "In30": [1.66, -0.51, 1.71], "O33": [8.16, 4.77, 7.64], "O35": [3.94, 5.39, 4.28], "O39": [5.16, 2.96, 3.39], "O40": [0.17, 6.42, 1.02], "O41": [3.25, 0.88, 2.63], "O47": [6.8, 4.95, 4.71], "O49": [10.66, 3.74, 1.36], "O53": [4.11, 3.53, 6.66], "O55": [5.37, 5.89, 7.45], "O60": [8.67, 6.02, 2.58], "O62": [3.28, 2.49, 0.59], "O63": [7.22, 0.77, 3.59], "O64": [8.94, 6.94, 5.43], "O67": [8.22, 3.2, 2.57], "O68": [3.01, 10.73, 0.28], "O70": [5.56, 10.41, 1.56], "O73": [6.01, 2.19, 0.85], "O80": [8.33, 5.34, 10.8], "O82": [2.88, 5.1, 1.76], "O83": [3.49, 7.8, 5.86], "O85": [6.65, 10.62, 9.7], "O87": [10.94, 9.14, 0.95], "O88": [7.67, 8.99, 3.25], "O89": [2.42, 8.26, 2.29], "Zn93": [7.53, 7.46, 2.06], "Zn96": [2.61, 8.18, 4.24], "Zn97": [6.04, 10.02, 3.39], "Zn99": [5.41, 5.16, 3.12], "Zn100": [9.94, 3.92, 6.4], "Zn101": [11.03, 7.75, 2.68], "Zn103": [3.54, 9.95, 9.5], "F105": [5.44, 7.26, 2.33]}}]}